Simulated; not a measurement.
{"formula": "TaNbVRh", "space_group": "P4mm", "property": "electric field gradients and quadrupole couplings", "method": {"name": "r²SCAN", "program": "dft", "known_error": "In our tests on 74 crystals, none a known magnet or with a U, 83 quadrupole couplings lay typically 10% from the measured ones, but small ones can be far off, and in four salts with nearly degenerate d orbitals Fe's Mössbauer splittings were mostly 1.6 to 3 times too large."}, "notes": ["The gradients are for atoms at rest. Vzz is the tensor's principal value of largest size. A coupling is the size of eQVzz/h, for the isotope's tabulated quadrupole moment Q (Stone, IAEA, INDC(NDS)-0833, 2021).", "Spin–orbit coupling is left out, which can move the gradients at and beside Ta. In our tests it moved some heavy elements' by next to nothing, and Bi's in Bi₂Se₃ by over half.", "The gradients are those of the magnetic state, whose order, uneven filling of the orbitals or slight distortion can give a site a gradient or an asymmetry that the structure's symmetry forbids. Where it makes a site's atoms differ, the largest is given. An NQR line leaves out the hyperfine field of that order, which would split it."], "caution": "Some of these results are doubtful; see the notes after them.", "values": {"sites": {"Ta": {"Vzz_1e21_V_per_m2": 0.5, "asymmetry": 0.0, "isotope": "181Ta", "quadrupole_coupling_size_MHz": 38.5, "highest_NQR_line_MHz": 8.24}, "Nb": {"Vzz_1e21_V_per_m2": -0.22, "asymmetry": 0.0, "Vzz_axis": "along c", "isotope": "93Nb", "quadrupole_coupling_size_MHz": 1.69, "highest_NQR_line_MHz": 0.281}, "V": {"Vzz_1e21_V_per_m2": 3.94, "asymmetry": 0.0, "isotope": "51V", "quadrupole_coupling_size_MHz": 4.96, "highest_NQR_line_MHz": 1.06}, "Rh": {"Vzz_1e21_V_per_m2": -8.51, "asymmetry": 0.0}}}, "structure": {"cell": {"a": 3.153, "c": 6.317}, "sites": [["Ta", "1a", 0, 0, 0], ["Nb", "1a", 0, 0, 0.4834], ["V", "1b", 0.5, 0.5, 0.2431], ["Rh", "1b", 0.5, 0.5, 0.7466]], "relaxed_in": "r²SCAN", "starting_structure": "a calculated one from the Alexandria database"}, "ground_state": {"method": "r²SCAN", "program": "dft", "energy_above_hull_meV_per_atom": 53, "magnetic_order": "ferromagnetic", "kind_of_order_is_decided_in_this_method": false}, "notes_on_the_results": {"notes": ["By Löwdin's projections, Nb's d orbitals hold 4.32 electrons, and dxy + dx²−y² − (dxz + dyz)/2 − dz² is +0.04, with z along the axis of Vzz. These counts move charge from anions to cations, so they compare only between sites with like neighbours, and to about 0.03 electron. A positive imbalance makes Vzz more positive, but uneven p orbitals, which aren't counted, often outweigh it.", "At Ta, V and Rh, a coarser mesh of k-points may change the gradient by up to a quarter, or by 0.04 × 10²¹ V/m² where it is small.", "The remaining notes are on the crystal's structure and ground state.", "The magnetic order is undecided, since the lowest states are too close to rank with confidence. DFT often gives a metal weak moments that the real one lacks, so this one's may not be real."]}, "run_times": {"this_property": ["r²SCAN single point with electric field gradients, 2 runs (4 atoms, spin-polarised): 44 s (5,832 k-points) and 2.0 min (15,552 k-points) on 16 vCPUs (AMD EPYC).", "r²SCAN single point (4 atoms, 3,388 k-points, spin-polarised): 85 s on 4 vCPUs (AMD EPYC).", "Together these used 50 vCPU-minutes."]}}